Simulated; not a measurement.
{"material": "LaGa₀.₅Lu₀.₅O₃/AgNbO₃ on GdScO₃(001)", "family": "junctions of perovskite oxides", "design": {"substrate": "GdScO3", "face": "001", "first": "LaGa0.5Lu0.5O3", "second": "AgNbO3"}, "junction": "LaGa₀.₅Lu₀.₅O₃/AgNbO₃ on GdScO₃(001)", "structure": "perovskite", "substrate": "GdScO₃", "face": "(001)", "method": {"program": "dft", "version": "0.2.0 for most permittivities and relaxations of superlattices", "settings": "PAW at 520 eV. Each layer is relaxed in r²SCAN as a strained bulk crystal. Its band edges are those of a dielectric-dependent hybrid, which is PBE0 with its share of exact exchange set once to the inverse of the layer's electronic permittivity in r²SCAN. r²SCAN adds the shifts from a finer k-mesh and from spin–orbit coupling. The potentials at the atoms of an r²SCAN superlattice line up the two layers, whose middles are held while the interfaces relax, and the barriers are the mean of its two interfaces'."}, "check_against_measurements": {"summary": "The barrier for holes was compared with five measured junctions (Schafranek et al., 2011; Treske et al., 2015; Baniecki et al., 2017; Kim et al., 2019; Hoffmann et al., 2026), which are too few for a verdict. Two of the five are photoemission values that their authors think 0.3 and 0.4 eV too small, and two more junctions were left out since laboratories disagree. Its mean error was 0.58 eV in a value, more than the measured values' mean size of 0.34 eV, and 0.43 eV in a change between two junctions, which beats predicting no change (0.73 eV) only through one of the five. Two barriers calculated as 1.1 eV were measured as 0.16 and 0.30 eV, and one calculated as −0.54 eV as 0.15 eV. HSE06, which hadn't been chosen beforehand, did better on the same five, with 0.37 eV in a value and 0.16 eV in a change. The barrier for electrons did worse than predicting no change, with a mean error of 1.2 eV on six junctions, whose values were derived from valence offsets and gaps, or from tunnelling fits that their authors call underestimates (Kim et al., 2017 and 2019; Cho et al., 2021). Alloys and the gaps are unchecked.", "properties": {"barrier for holes": {"bar": "missed, with too few cases, an error in a change of 0.43 eV, against a bar of 0.35 and 0.73 for predicting no change, and an error in a value of 0.58 eV, against a bar of 0.17", "least_change_taken_as_resolved": "0.75 eV"}}, "failed": {"barrier for electrons": "an error in a change of 0.83 eV, against a bar of 0.13 and 0.27 for predicting no change"}}, "warnings": "An alloy is one small ordered cell, the interfaces are undoped, and the atoms don't vibrate. Whether a layer could be grown, or would relax its strain, separate or take another structure, is untested. Each bulk layer keeps a centre of inversion, so a ferroelectric is calculated unpolarised. The superlattice's free planes can polarise. In five junctions with a titanate, barring their moves in the plane changed the r²SCAN line-up by up to 0.05 eV. Relaxed in the DFT code's r²SCAN, eleven alloys' lattice constants lay from 0.1% below to 0.8% above the interpolated ones, so an alloy's strains can be out by that much. Two B cations in equal amounts are in rock-salt order, whose gap may be far from a random alloy's. The layers share an AO plane at one interface and a BO₂ plane at the other, and the barriers are the mean of the two. Those planes leave no charge even where the cations' valences differ, so any electron gas is left out.", "definitions": "The barrier for electrons is the second layer's conduction edge less the first's, and that for holes is the first's valence edge less the second's. Of the four methods, the last is the result, and the only one that the check against measurements speaks of. The substrate only sets the lattice in the plane. Strain is positive under tension, against a lattice that in an alloy is interpolated linearly between calculated ones.", "barriers_from_the_first_layer_into_the_second_eV": {"r²SCAN": {"electrons": -3.15, "holes": -0.008}, "HSE06": {"electrons": -3.676, "holes": -0.1}, "dielectric-dependent hybrid": {"electrons": -3.851, "holes": -0.603}, "that hybrid with spin–orbit coupling": {"electrons": -3.857, "holes": -0.578}}, "calculated_alignment": "straddling (type I)", "layers": [{"material": "LaGa₀.₅Lu₀.₅O₃", "is_an_ordered_model_of_an_alloy": true, "strains_along_the_cell_vectors_in_the_plane_percent": [-1.94, -1.94], "principal_strains_in_the_plane_percent": [-1.94, -1.94], "strain_along_the_growth_percent": 2.33, "mean_bonds_A": {"Ga–O": 1.995, "Lu–O": 2.168}, "warning": "The spin–orbit shift of a valence edge with Lu 4f in it is r²SCAN's, and is too large. In LaLuO₃ the DFT code gives 0.21 eV in r²SCAN, and 0.04 eV in the hybrid itself.", "mean_B_O_B_angles_degrees": {"in the plane": 149.1, "across the plane": 150.9}, "electronic_permittivity_r2scan": 4.51, "share_of_exact_exchange": 0.222, "orbitals_of_the_edges_r2scan": {"valence": {"O 2p": 0.763, "Ga 3d": 0.008, "Lu 4f": 0.193, "La 5p": 0.015, "La 5d": 0.016}, "conduction": {"O 2s": 0.009, "O 2p": 0.016, "Lu 5d": 0.134, "La 5d": 0.183, "La 4f": 0.654}}, "gap_eV": {"r²SCAN": 4.731, "HSE06": 6.363, "dielectric-dependent hybrid": 6.834, "that hybrid with spin–orbit coupling": 6.703}, "structure_before_relaxing_A": {"symbols": ["O", "O", "O", "O", "O", "O", "O", "O", "O", "O", "O", "O", "Ga", "Lu", "Lu", "Ga", "La", "La", "La", "La"], "cell": [[5.601, 0.0, 0.0], [0.0, 5.601, 0.0], [0.0, 0.0, 8.173676]], "positions": [[1.260225, 1.540275, -0.204342], [4.060725, 1.260225, 0.204342], [1.540275, 4.340775, -0.204342], [4.340775, 4.060725, 0.204342], [0.28005, 0.0, 2.043419], [2.52045, 2.8005, 2.043419], [1.260225, 1.540275, 4.29118], [4.060725, 1.260225, 3.882496], [1.540275, 4.340775, 4.29118], [4.340775, 4.060725, 3.882496], [-0.28005, 0.0, 6.130257], [3.08055, 2.8005, 6.130257], [0.0, 0.0, 0.0], [2.8005, 2.8005, 0.0], [0.0, 0.0, 4.086838], [2.8005, 2.8005, 4.086838], [2.8005, 0.0, 2.043419], [0.0, 2.8005, 2.043419], [2.8005, 0.0, 6.130257], [0.0, 2.8005, 6.130257]]}, "structure_after_relaxing_A": {"symbols": ["O", "O", "O", "O", "O", "O", "O", "O", "O", "O", "O", "O", "Ga", "Lu", "Lu", "Ga", "La", "La", "La", "La"], "cell": [[5.601, 0.0, 0.0], [0.0, 5.601, 0.0], [0.134638, 0.0, 8.266362]], "positions": [[1.205249, 1.587706, 7.850878], [4.047093, 1.098837, 0.429788], [1.688545, 4.502163, 7.836574], [4.530389, 4.013294, 0.415484], [0.553344, 0.130201, 1.99383], [2.314475, 2.930701, 2.139351], [1.313911, 1.701663, 4.562969], [3.93843, 1.212794, 3.717697], [1.797208, 4.388206, 4.548665], [4.421726, 3.899337, 3.703393], [5.182294, -0.130201, 6.272532], [3.421163, 2.670299, 6.127011], [-0.0, 0.0, -0.0], [2.8005, 2.8005, 0.0], [0.067319, 0.0, 4.133181], [2.867819, 2.8005, 4.133181], [2.900776, -0.208192, 2.089827], [-0.032957, 2.592308, 2.043354], [2.834862, 0.208192, 6.176535], [0.167595, 3.008692, 6.223008]]}}, {"material": "AgNbO₃", "is_an_ordered_model_of_an_alloy": false, "strains_along_the_cell_vectors_in_the_plane_percent": [0.83, 0.83], "principal_strains_in_the_plane_percent": [0.83, 0.83], "strain_along_the_growth_percent": -0.5, "mean_bonds_A": {"Nb–O": 1.998}, "mean_B_O_B_angles_degrees": {"in the plane": 162.3, "across the plane": 159.2}, "electronic_permittivity_r2scan": 7.08, "share_of_exact_exchange": 0.141, "orbitals_of_the_edges_r2scan": {"valence": {"O 2p": 0.445, "Ag 4d": 0.551}, "conduction": {"Nb 4d": 0.999}}, "gap_eV": {"r²SCAN": 1.574, "HSE06": 2.587, "dielectric-dependent hybrid": 2.381, "that hybrid with spin–orbit coupling": 2.268}, "structure_before_relaxing_A": {"symbols": ["O", "O", "O", "O", "O", "O", "O", "O", "O", "O", "O", "O", "Nb", "Nb", "Nb", "Nb", "Ag", "Ag", "Ag", "Ag"], "cell": [[5.601, 0.0, 0.0], [0.0, 5.601, 0.0], [0.0, 0.0, 7.817224]], "positions": [[1.260225, 1.540275, -0.19543], [4.060725, 1.260225, 0.19543], [1.540275, 4.340775, -0.19543], [4.340775, 4.060725, 0.19543], [0.280052, 0.0, 1.954306], [2.520448, 2.8005, 1.954306], [1.540275, 1.260225, 4.104042], [4.340775, 1.540275, 3.713183], [1.260225, 4.060725, 4.104042], [4.060725, 4.340775, 3.713183], [-0.280052, 0.0, 5.862918], [3.080552, 2.8005, 5.862918], [0.0, 0.0, 0.0], [2.8005, 2.8005, 0.0], [0.0, 0.0, 3.908612], [2.8005, 2.8005, 3.908612], [2.8005, 0.0, 1.954306], [0.0, 2.8005, 1.954306], [2.8005, 0.0, 5.862918], [0.0, 2.8005, 5.862918]]}, "structure_after_relaxing_A": {"symbols": ["O", "O", "O", "O", "O", "O", "O", "O", "O", "O", "O", "O", "Nb", "Nb", "Nb", "Nb", "Ag", "Ag", "Ag", "Ag"], "cell": [[5.601, 0.0, 0.0], [0.0, 5.601, 0.0], [0.0, 0.13183, 7.816715]], "positions": [[1.270894, 1.658615, 7.567865], [4.071394, 1.273714, 0.24885], [1.529606, 4.459115, 7.567865], [4.330106, 4.074214, 0.24885], [0.358143, 0.032957, 1.954179], [2.442357, 2.833457, 1.954179], [1.529606, 1.339629, 4.157207], [4.330106, 1.5927, 3.659507], [1.270894, 4.140129, 4.157207], [4.071394, 4.3932, 3.659507], [5.242857, 0.098872, 5.862536], [3.158643, 2.899372, 5.862536], [0.0, 0.0, -0.0], [2.8005, 2.8005, 0.0], [0.0, 0.065915, 3.908357], [2.8005, 2.866415, 3.908357], [2.80494, 0.032957, 1.954179], [-0.00444, 2.833457, 1.954179], [2.79606, 0.098872, 5.862536], [0.00444, 2.899372, 5.862536]]}}], "superlattice": {"thicknesses_A": {"AgNbO₃": 21.5, "LaGa₀.₅Lu₀.₅O₃": 26.9}, "atoms_held": [1, 3, 6, 8, 11, 14, 17, 20, 23, 26, 29, 31, 34, 36, 39, 42, 45, 48, 51, 53, 56, 59, 63, 66, 70, 73, 76, 79, 82, 85, 89, 92, 95, 98, 102, 105, 108, 111, 115, 118], "structure_before_relaxing_A": {"symbols": ["O", "O", "O", "O", "O", "O", "O", "O", "O", "O", "O", "O", "O", "O", "O", "O", "O", "O", "O", "O", "O", "O", "O", "O", "O", "O", "O", "O", "O", "O", "O", "O", "O", "Nb", "Nb", "Nb", "Nb", "Nb", "Nb", "Nb", "Nb", "Nb", "Nb", "Nb", "Ag", "Ag", "Ag", "Ag", "Ag", "Ag", "Ag", "Ag", "Ag", "Ag", "Ag", "O", "O", "O", "O", "O", "O", "O", "O", "O", "O", "O", "O", "O", "O", "O", "O", "O", "O", "O", "O", "O", "O", "O", "O", "O", "O", "O", "O", "O", "O", "O", "O", "O", "O", "O", "O", "O", "O", "O", "Ga", "Ga", "Ga", "Lu", "Lu", "Lu", "Lu", "Lu", "Lu", "Lu", "Ga", "Ga", "Ga", "La", "La", "La", "La", "La", "La", "La", "La", "La", "La", "La", "La", "La"], "cell": [[5.601, 0.0, 0.0], [0.0, 5.601, 0.0], [0.437574, 0.362533, 48.361643]], "positions": [[1.708468, 1.889318, 48.112793], [1.270894, 1.658615, 7.567865], [1.270894, 1.790445, 15.38458], [4.071394, 1.405544, 8.065565], [4.071394, 1.537374, 15.88228], [1.96718, 4.689818, 48.112793], [1.529606, 4.459115, 7.567865], [1.529606, 4.590945, 15.38458], [4.330106, 4.206044, 8.065565], [4.330106, 4.337874, 15.88228], [0.358143, 0.032957, 1.954179], [0.358143, 0.164787, 9.770894], [0.358143, 0.296617, 17.587609], [2.442357, 2.833457, 1.954179], [2.442357, 2.965287, 9.770894], [2.442357, 3.097117, 17.587609], [1.529606, 1.339629, 4.157207], [1.529606, 1.471459, 11.973922], [1.529606, 1.603289, 19.790637], [4.330106, 1.5927, 3.659507], [4.330106, 1.72453, 11.476222], [4.330106, 1.85636, 19.292937], [1.270894, 4.140129, 4.157207], [1.270894, 4.271959, 11.973922], [1.270894, 4.403789, 19.790637], [4.071394, 4.3932, 3.659507], [4.071394, 4.52503, 11.476222], [4.071394, 4.65686, 19.292937], [5.242857, 0.098872, 5.862536], [5.242857, 0.230702, 13.679251], [3.158643, 2.899372, 5.862536], [3.158643, 3.031202, 13.679251], [3.158643, 3.163032, 21.495966], [0.0, 0.0, 0.0], [5.601, 0.13183, 7.816715], [5.601, 0.26366, 15.63343], [2.8005, 2.93233, 7.816715], [2.8005, 3.06416, 15.63343], [5.601, 0.065915, 3.908357], [5.601, 0.197745, 11.725072], [5.601, 0.329575, 19.541787], [2.8005, 2.866415, 3.908357], [2.8005, 2.998245, 11.725072], [2.8005, 3.130075, 19.541787], [2.80494, 0.032957, 1.954179], [2.80494, 0.164787, 9.770894], [2.80494, 0.296617, 17.587609], [5.59656, 2.833457, 1.954179], [5.59656, 2.965287, 9.770894], [5.59656, 3.097117, 17.587609], [2.79606, 0.098872, 5.862536], [2.79606, 0.230702, 13.679251], [5.60544, 2.899372, 5.862536], [5.60544, 3.031202, 13.679251], [5.60544, 3.163032, 21.495966], [1.104271, 1.950238, 23.147073], [1.238909, 1.950238, 31.413435], [1.373547, 1.950238, 39.679797], [4.080753, 1.46137, 23.992345], [4.215391, 1.46137, 32.258707], [4.350029, 1.46137, 40.525069], [4.047093, 1.098837, 0.429788], [1.587567, 4.864696, 23.132769], [1.722205, 4.864696, 31.399131], [1.856843, 4.864696, 39.665493], [4.564049, 4.375827, 23.978041], [4.698687, 4.375827, 32.244403], [4.833325, 4.375827, 40.510765], [4.530389, 4.013294, 0.415484], [0.587004, 0.492734, 25.556387], [0.721642, 0.492734, 33.822749], [0.85628, 0.492734, 42.089111], [2.348135, 3.293234, 25.701908], [2.482773, 3.293234, 33.96827], [2.617411, 3.293234, 42.234632], [1.347571, 2.064195, 28.125526], [1.482209, 2.064195, 36.391888], [1.616847, 2.064195, 44.65825], [3.97209, 1.575326, 27.280254], [4.106728, 1.575327, 35.546616], [4.241366, 1.575326, 43.812978], [1.830868, 4.750739, 28.111222], [1.965506, 4.750739, 36.377584], [2.100144, 4.750739, 44.643946], [4.455386, 4.26187, 27.26595], [4.590024, 4.26187, 35.532312], [4.724662, 4.261869, 43.798674], [5.081316, 0.232331, 21.568727], [5.215954, 0.232331, 29.835089], [5.350592, 5.833332, 38.101451], [5.48523, 5.833332, 46.367813], [3.454823, 3.032832, 29.689568], [3.589461, 3.032832, 37.95593], [3.724099, 3.032832, 46.222292], [5.63466, 0.362532, 23.562557], [5.769298, 0.362532, 31.828919], [5.903936, 0.362532, 40.095281], [2.83416, 3.163032, 23.562557], [2.968798, 3.163032, 31.828919], [3.103436, 3.163033, 40.095281], [2.8005, 2.8005, 0.0], [5.701979, 0.362532, 27.695738], [5.836617, 0.362532, 35.9621], [5.971255, 0.362532, 44.228462], [2.901479, 3.163032, 27.695738], [3.036117, 3.163032, 35.9621], [3.170755, 3.163032, 44.228462], [2.934436, 5.75534, 25.652384], [3.069074, 5.75534, 33.918746], [3.203712, 5.75534, 42.185108], [5.601703, 2.95484, 25.605911], [5.736341, 2.954841, 33.872273], [5.870979, 2.95484, 42.138635], [2.733884, 0.570724, 21.47273], [2.868522, 0.570724, 29.739092], [3.00316, 0.570724, 38.005454], [3.137798, 0.570724, 46.271816], [5.802255, 3.371224, 29.785565], [5.936893, 3.371224, 38.051927], [0.470531, 3.371224, 46.318289]]}, "structure_after_relaxing_A": {"symbols": ["O", "O", "O", "O", "O", "O", "O", "O", "O", "O", "O", "O", "O", "O", "O", "O", "O", "O", "O", "O", "O", "O", "O", "O", "O", "O", "O", "O", "O", "O", "O", "O", "O", "Nb", "Nb", "Nb", "Nb", "Nb", "Nb", "Nb", "Nb", "Nb", "Nb", "Nb", "Ag", "Ag", "Ag", "Ag", "Ag", "Ag", "Ag", "Ag", "Ag", "Ag", "Ag", "O", "O", "O", "O", "O", "O", "O", "O", "O", "O", "O", "O", "O", "O", "O", "O", "O", "O", "O", "O", "O", "O", "O", "O", "O", "O", "O", "O", "O", "O", "O", "O", "O", "O", "O", "O", "O", "O", "O", "Ga", "Ga", "Ga", "Lu", "Lu", "Lu", "Lu", "Lu", "Lu", "Lu", "Ga", "Ga", "Ga", "La", "La", "La", "La", "La", "La", "La", "La", "La", "La", "La", "La", "La"], "cell": [[5.601, 0.0, 0.0], [0.0, 5.601, 0.0], [0.437574, 0.362533, 48.361643]], "positions": [[1.539034, 1.815528, 47.798005], [1.270894, 1.658615, 7.567865], [1.23824, 1.815919, 15.344556], [4.071394, 1.405544, 8.065565], [4.035742, 1.518879, 15.87227], [1.940087, 4.765162, 47.747355], [1.529606, 4.459115, 7.567865], [1.557901, 4.636832, 15.407767], [4.330106, 4.206044, 8.065565], [4.348642, 4.297617, 15.891137], [0.415316, 0.059704, 1.941819], [0.358143, 0.164787, 9.770894], [0.344939, 0.367434, 17.577036], [2.310005, 2.935016, 2.10916], [2.442357, 2.965287, 9.770894], [2.419869, 3.03279, 17.572943], [1.588644, 1.255241, 4.21504], [1.529606, 1.471459, 11.973922], [1.254148, 1.806629, 19.894384], [4.377891, 1.607563, 3.631471], [4.330106, 1.72453, 11.476222], [3.96293, 1.425342, 19.36439], [1.214324, 4.099024, 4.246395], [1.270894, 4.271959, 11.973922], [1.665672, 4.714134, 19.796927], [4.063115, 4.414608, 3.650795], [4.071394, 4.52503, 11.476222], [4.407262, 4.28023, 19.17432], [5.218257, 0.135316, 5.868776], [5.242857, 0.230702, 13.679251], [3.163156, 2.939895, 5.883259], [3.158643, 3.031202, 13.679251], [3.219204, 3.054809, 21.386819], [-0.029521, -0.044609, 0.06345], [5.601, 0.13183, 7.816715], [5.410511, 0.240481, 15.675054], [2.8005, 2.93233, 7.816715], [2.616478, 3.078922, 15.575788], [5.583677, -0.136269, 3.963429], [5.601, 0.197745, 11.725072], [5.569858, 0.436921, 19.574406], [2.818675, 2.648142, 3.916868], [2.8005, 2.998245, 11.725072], [2.85839, 3.266631, 19.483677], [2.788546, -0.060449, 1.959263], [2.80494, 0.164787, 9.770894], [2.714903, 0.307466, 17.538546], [5.57742, 2.738009, 1.942298], [5.59656, 2.965287, 9.770894], [5.601149, 3.016799, 17.558346], [2.794789, 0.036128, 5.897827], [2.79606, 0.230702, 13.679251], [5.589288, 2.835419, 5.892486], [5.60544, 3.031202, 13.679251], [5.627146, 3.282834, 21.783648], [1.168444, 1.887703, 23.181709], [1.238909, 1.950238, 31.413435], [1.371108, 1.946684, 39.673461], [4.088395, 1.426702, 23.8828], [4.215391, 1.46137, 32.258707], [4.344715, 1.446732, 40.502787], [3.903461, 0.899454, 0.122436], [1.710484, 4.94917, 23.355981], [1.722205, 4.864696, 31.399131], [1.861279, 4.858065, 39.657155], [4.549655, 4.430264, 24.075547], [4.698687, 4.375827, 32.244403], [4.83618, 4.361196, 40.489959], [4.647378, 3.828186, 0.112587], [0.572286, 0.530537, 25.604074], [0.721642, 0.492734, 33.822749], [0.851655, 0.471238, 42.040681], [2.380884, 3.258891, 25.709223], [2.482773, 3.293234, 33.96827], [2.62996, 3.27169, 42.204802], [1.358997, 2.068462, 28.146541], [1.482209, 2.064195, 36.391888], [1.617097, 2.026854, 44.568865], [3.983209, 1.579311, 27.303324], [4.106728, 1.575327, 35.546616], [4.244558, 1.544964, 43.786051], [1.844292, 4.754578, 28.099314], [1.965506, 4.750739, 36.377584], [2.096809, 4.722494, 44.55634], [4.476367, 4.259744, 27.282306], [4.590024, 4.26187, 35.532312], [4.739114, 4.221752, 43.78536], [5.211959, 0.089762, 21.424789], [5.218302, 0.234718, 29.850761], [5.350592, 5.833332, 38.101451], [5.510781, 5.815346, 46.297712], [3.459597, 3.039299, 29.698363], [3.589461, 3.032832, 37.95593], [3.687853, 3.003663, 46.182491], [5.693486, 0.344423, 23.67085], [5.769298, 0.362532, 31.828919], [5.901067, 0.352667, 40.071075], [2.852465, 3.167475, 23.563453], [2.968798, 3.163032, 31.828919], [3.106609, 3.153576, 40.076792], [2.774961, 2.790813, 0.043333], [5.705822, 0.371858, 27.721138], [5.836617, 0.362532, 35.9621], [5.979817, 0.331478, 44.159427], [2.91693, 3.162134, 27.703871], [3.036117, 3.163032, 35.9621], [3.167974, 3.13898, 44.189822], [2.946622, 5.756016, 25.656806], [3.069074, 5.75534, 33.918746], [3.19865, 5.737027, 42.150338], [5.630464, 2.974499, 25.615282], [5.736341, 2.954841, 33.872273], [5.881776, 2.934017, 42.103242], [2.747624, 0.548402, 21.662388], [2.871199, 0.572962, 29.74091], [3.00316, 0.570724, 38.005454], [3.152181, 0.557951, 46.182486], [5.803555, 3.373147, 29.788041], [5.936893, 3.371224, 38.051927], [0.432497, 3.327656, 46.205525]]}}, "run_times": ["r²SCAN relaxation of a strained layer in the DFT code, 4 runs (20 atoms): 27 to 184 s each on 16 vCPUs (AMD EPYC, Intel Xeon).", "r²SCAN bands and permittivity of a strained layer in the DFT code, 2 runs (20 atoms): 78 to 259 s each on 16 vCPUs (AMD EPYC, Intel Xeon).", "r²SCAN, HSE06, dielectric-dependent hybrid and spin–orbit levels of a strained layer in the DFT code, 2 runs (20 atoms): 158 to 248 s each on 16 vCPUs (AMD EPYC, Intel Xeon).", "r²SCAN relaxation of the superlattice (120 atoms): 1,209 s on 16 vCPUs (Intel Xeon)."]}